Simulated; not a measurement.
{"formula": "AgIn3Sn2S8", "space_group": "R3m", "property": "dielectric response", "method": {"name": "r²SCAN perturbation theory, at 0 K", "program": "dft", "known_error": "In our tests against measurements, in r²SCAN, electronic permittivities were typically 5% off (81 crystals)."}, "notes": ["HSE06, or a U, can also open a gap in a crystal that is really a metal, and an insulator's response then doesn't apply to it.", "The remaining notes are on the crystal's structure and ground state.", "r²SCAN puts Cu's and Ag's filled d levels too high, so such a compound's gap is typically 0.6 to 1.1 eV too narrow, and can close."], "structure": {"cell": {"a": 7.982, "c": 18.152}, "sites": [["Ag", "3a", 0, 0, 0], ["In", "9b", 0.1631, 0.8369, 0.2139], ["Sn", "3a", 0, 0, 0.3745], ["Sn", "3a", 0, 0, 0.7734], ["S", "3a", 0, 0, 0.1386], ["S", "3a", 0, 0, 0.6276], ["S", "9b", 0.143, 0.857, 0.4636], ["S", "9b", 0.1791, 0.8209, 0.9603]], "relaxed_in": "r²SCAN", "starting_structure": "a calculated one from the Alexandria database"}, "values": {"static_permittivity": null, "electronic_permittivity": null, "ionic_permittivity": null, "refractive_index": null, "principal_refractive_indices": null, "birefringence": null, "reflectance_below_the_gap": null, "electronic_polarisability_Å3_per_formula_unit": null, "static_permittivity_tensor": null, "electronic_permittivity_tensor": null, "born_charges_e": null, "infrared_active_frequencies_cm-1": null, "permittivity_that_each_adds": null, "other_optical_frequencies_cm-1": null, "highest_polar_longitudinal_frequency_cm-1": null}, "ground_state": {"method": "r²SCAN", "program": "dft", "energy_above_hull_meV_per_atom": 57, "magnetic_order": "none"}, "notes_on_the_results": {"notes": ["No permittivity is given. In r²SCAN the crystal has no gap, so it screens a steady field completely.", "The crystal has no gap in r²SCAN, and a separate run found one of 0.20 eV in HSE06. Band gap in HSE06, with spin–orbit coupling: 0.18 eV, against 0.20 eV without it. With it the least direct gap is 1.25 eV."]}}